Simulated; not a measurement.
{"formula": "MgRhPt2", "space_group": "P4/mmm", "property": "optical response and colour of a metal", "method": {"name": "r²SCAN", "program": "dft", "known_error": "In our tests on 21 metals, its reflectance near 633 nm missed the measured one by 4 percentage points in the median, but by 19 to 28 in copper, TiN and AuAl₂, and in an earlier test by 38 in VN."}, "notes": ["The spectrum is that of independent particles, without local fields or spin–orbit coupling. The free electrons' damping isn't calculated, but taken as 0.1 eV. The transitions between bands are smeared by 0.1 eV, and their lifetimes, which would smooth peaks and dips, are left out.", "A reflectance is a flat surface's at normal incidence, and the colour is that of its mirror reflection in daylight. They and ε are means over polarisations. The film is free-standing and has that mean ε, and the sunlight is AM1.5G. The sphere is far smaller than the wavelength, and a value for a range is a mean over photon energy.", "The lowest plasmon is taken as the first energy at which ε₁ rises through zero with an ε₂ under 2, or under 5 if that zero is sharp. The strongest peak of energy loss can lie far higher. Over 8 eV ε₁ often grazes zero, so the plasmon can be many eV wide, and another zero could have counted. Its energy hasn't been tested against measurement."], "structure": {"cell": {"a": 3.886, "c": 3.931}, "sites": [["Mg", "1a", 0, 0, 0], ["Rh", "1c", 0.5, 0.5, 0], ["Pt", "2e", 0, 0.5, 0.5]], "relaxed_in": "r²SCAN", "starting_structure": "a calculated one from the Alexandria database"}, "values": {"unscreened_plasma_energy_of_free_electrons_eV": 6.32, "least_unscreened_plasma_energy_over_polarisations_eV": 5.91, "polarisation_of_plasmon_and_onset": "none, as they are those of the mean ε", "lowest_plasmon_eV": 19.67, "interband_onset_eV": null, "reflectance_percent": {"450 nm": 65, "550 nm": 71, "633 nm": 76, "650 nm": 77}, "permittivity_at_633_nm": {"ε1": -21, "ε2": 20}, "interband_ε2": {"0.5 eV": 65, "0.75 eV": 54, "1 eV": 57, "1.25 eV": 52, "1.5 eV": 41, "2 eV": 19, "3 eV": 11, "5 eV": 4.8}, "plasmonic_quality_−ε1/ε2_at_633_nm": 1.0, "colour_CIELAB": {"L*": 88, "a*": 0, "b*": 5, "C*": 5}, "sunlight_absorbed_by_an_opaque_piece_percent": 26, "daylight_through_a_10_nm_film_percent": 20, "width_of_hyperbolic_range_eV": 0.0, "absorption_of_a_small_sphere_in_water_um2_per_um3": {"400 to 700 nm": 15, "700 to 1350 nm": 2.6}, "mean_interband_ε2_from_800_to_2500_nm": 53}, "ground_state": {"method": "r²SCAN", "program": "dft", "energy_above_hull_meV_per_atom": 27, "magnetic_order": "none"}, "notes_on_the_results": {"notes": ["The free electrons' plasma energy is 6.32 eV (6.5 across c and 5.9 along c). The mean ε₁ first rises through zero at 7.06 eV, but with an ε₂ of 3.4 that is too damped to count as a plasmon. With such a loss a zero counts only if its width is under a fifth of its energy, and this one's width is 3.03 eV. The lowest zero that is sharp, or has little loss, is the plasmon at 19.67 eV.", "The mean ε₂ of the transitions between bands is already over 1 at 0.3 eV, the lowest energy that is looked at, so no onset is given. A clear window, in which it stays under 1 just above the plasmon, is looked for only where the plasmon lies under 5 eV.", "The absorption of a small sphere of it in water has no strong, clear peak between 0.5 and 5 eV, but rises to 100 μm² per μm³ by 5 eV. The sphere's plasmon needs ε₁ near −3.5 and a small ε₂.", "From 6.87 eV to 7.65 eV, ε₁ is negative for one polarisation and positive for another, and that is the widest of several such stretches. But to count as hyperbolic it has to be larger in size than ε₂ in both, and no such range is 0.05 eV wide. Within that stretch it comes nearest at 7.01 eV, where ε is −0.44 + 3.2i across c and 0.46 + 3.5i along c."]}, "run_times": {"this_property": ["r²SCAN single point with independent-particle optics (4 atoms, 972 k-points, 486-point k-mesh for the optics, 67 bands, k·p interpolation between the k-points): 36 s on 4 vCPUs (Intel Xeon)."]}}